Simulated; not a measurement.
{"formula": "Hf3AsN", "space_group": "Cmcm", "property": "plasma frequency and Fermi velocity", "method": {"name": "r²SCAN", "program": "The DFT code and BoltzTraP2 26.3.1", "known_error": "In our tests on 28 metals, its plasma frequencies missed the measured ones by 13% in the median and were mostly too high, most of all in the magnets Fe and FeSn, at 1.7 and 2.6 times the measured."}, "notes": ["BoltzTraP2 interpolated the bands from 551 irreducible k-points. The sums over the Fermi surface are at 300 K, without spin–orbit coupling. The plasma frequency is Drude's, unscreened. All electrons are taken to have one mean free path λ, which isn't calculated. Correlations that make electrons heavier are left out."], "values": {"plasma_frequency_eV": 3.2, "rms_fermi_velocity_1e5_m_per_s": 4.8, "resistivity_times_mean_free_path_1e-16_ohm_m2": 25.7, "lowest_plasma_frequency_eV": 2.36, "highest_plasma_frequency_eV": 3.67, "resistivity_times_mean_free_path_along_best_axis_1e-16_ohm_m2": 20.0, "resistivity_times_mean_free_path_along_worst_axis_1e-16_ohm_m2": 44.5}, "structure": {"cell": {"a": 3.42, "b": 11.116, "c": 8.412}, "sites": [["Hf", "4c", 0, 0.0572, 0.25], ["Hf", "8f", 0, 0.3669, 0.0557], ["As", "4c", 0, 0.7431, 0.25], ["N", "4a", 0, 0, 0]], "relaxed_in": "r²SCAN", "starting_structure": "a calculated one from the Alexandria database"}, "ground_state": {"method": "r²SCAN", "program": "dft", "energy_above_hull_meV_per_atom": 0, "magnetic_order": "none"}, "notes_on_the_results": {"notes": ["The plasma frequency is 3.67 eV along c, 3.42 along a and 2.36 along b, with a root mean square of 3.20. On their own k-mesh, these sums have 0.27 states per eV and atom at the Fermi level.", "The resistivity times λ is 20.0 × 10⁻¹⁶ Ω m² along a, 22.7 along c and 44.5 along b, with a harmonic mean of 25.7."]}, "run_times": {"this_property": ["r²SCAN single point with band energies, 5 runs (10 atoms, 288 k-points): from 11 s (bands at 88 k-points) to 25 s (bands at 320 k-points) on 16 vCPUs (AMD EPYC), summing to 94 s.", "BoltzTraP2, band interpolation and Boltzmann transport, 3 runs (10 atoms, 7 bands): from 3 s (88 irreducible k-points) to 5 s (551 irreducible k-points) on 4 vCPUs (AMD EPYC), summing to 12 s.", "Together these used 26 vCPU-minutes."]}}